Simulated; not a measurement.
{"fragment": "OOH", "formula": "HO2", "covered_by": "CH2CHCHCH2*, 2 in the cell, or 1.8 a nm²", "face": "Mo(110)", "about": "Part of a network of reactions for the thermal atomic layer deposition of Mo on itself. The slab was cut from the crystal at rev-vdW-DF2's lattice (a = 3.149 Å), and is 6.7 Å thick, with its lowest 50% of atoms held. In rev-vdW-DF2's tests of this slab with Cl, CO and an adatom, a finer k-mesh than the energies' moved an energy of adsorption by up to 0.03 eV (1.5%), a wider cell (where the site was the same) by 0.02 eV (0.8%), and more held layers by 0.02 eV (0.9%), where the percentages are of those energies' mean size. ", "method": "Plane-wave PAW DFT in our DFT code. rev-vdW-DF2 made the structures and vibrations, from starts that learned potentials proposed, and r²SCAN+rVV10, optB88-vdW and RPBE are single points on those structures. optB88-vdW is close kin to rev-vdW-DF2, so their agreement shows little. RPBE has no dispersion, so it binds large fragments too weakly, to the slab and to each other. A star marks what is adsorbed. Energies are electronic, with no zero-point energy unless they say so. PET-MAD ran with D3 dispersion. The slab is Mo64, with its lowest 32 atoms held, in a cell of 1.12 nm² by 22.5 Å, with a dipole correction. Its k-mesh is 2×2 shifted for structures and 3×3 for energies, which are extrapolated from a Gaussian smearing of 0.2 eV. Each energy had a search for lower electronic states. rev-vdW-DF2's also tested for a magnet, and the other methods have spin only where it found one. In a bond or a structure the slab's atoms are marked (s) and the layer's (l), and z is from the slab's highest atom under the layer alone. Atoms count as bonded within 1.22 times the sum of their covalent radii plus 0.1 Å, and hollows of different stacking aren't told apart. The layer's copies are spectators, and whatever the equation names is added to them. Every structure has that same count, which stay whole on the slab but are arranged anew, and its energy is taken against the layer alone, as its own search arranged it, which needn't be the lowest way. What is added can squeeze the spectators into the rest of a small cell, which can cost more than on a wide face at this coverage. Only a metal atom that is added, bare or in a complex, may bond to spectators, and not if one of its ligands is their like. Any other bond to one counts as another species, and so as another step. Whether such a layer would form, or last at a process's temperature, isn't tested here.", "the_layer_alone_in_rev-vdW-DF2": {"copies_by_their_bonds": {"C to 2 Mo (×4); H to 1 Mo": 1, "C to 1 Mo; C to 2 Mo (×2); C to 3 Mo; H to 1 Mo (×2)": 1}}, "known_errors": ["Against 9 binding energies of H, O and small molecules on Ru, Rh and Ir, derived from measurements, the mean absolute error was 0.33 eV (29% of the mean size) in rev-vdW-DF2, 0.49 (43%) in r²SCAN+rVV10, 0.33 (29%) in optB88-vdW and 0.29 (25%) in RPBE. In rev-vdW-DF2, all of them were too strong. RPBE's error is mostly that of NH₃ and two alkanes, which it binds too weakly or not at all. In rev-vdW-DF2, 7 differences between them of over 0.2 eV (0.61 on average) were 25% off, and 100% had the right sign. So rev-vdW-DF2 missed our pass mark (0.2 eV and 25%, with differences under 50% off and 85% right in sign). Trends between faces are barely tested. No measured case had a halogen, a precursor or a large ligand, or was on Mo or a compound.", "That check is of clean faces. Among spectators only two values were checked, water's binding among O on Ru and CO's barrier to burning among O on Rh (with 0.44 of a layer, against the measured 0.5), and the mean absolute error was 0.18 eV (20% of the mean size) in rev-vdW-DF2, 0.33 (37%) in r²SCAN+rVV10, 0.18 (21%) in optB88-vdW and 0.27 (30%) in RPBE. These are too few for a pass.", "A lower arrangement may exist. A fragment that is no step's reactant has seldom had such a start.", "Of 161 random states and tops on covered faces, a search twice as long from another seed found one lower by over 0.1 eV for 29 (18%), by 1.12 eV at most, and only a higher one for 25. It found one for 1 of the 2 that had none.", "In 14 random cases with no spin in the narrower cells, VASP's r²SCAN+rVV10 gave the saddles' heights over their two ends within 0.008 eV of this program's on average (1.0% of their mean size), and 0.04 eV at worst."], "search": "The learned potential PET-MAD relaxed 56 starts, and then 48 changes to the lowest. Some were set aside, as it broke up (48 starts); a spectator broke up (6 starts). Another learned potential relaxed the lowest again. DFT relaxed 4 of the proposed structures.", "outcome": "No minimum was found in which it and the layer both stay whole, with no bond between them that would count as another species. In rev-vdW-DF2 the lowest of the starts that broke gave OH* + O*.", "run_times": ["a search for a fragment's layers with the learned potential PET-MAD (114 atoms): 840 s on 16 vCPUs (AMD EPYC).", "anneals by molecular dynamics, and relaxations with a learned potential, and not DFT (84 atoms): 120 s on one shared H100.", "relaxations with a learned potential, and not DFT, 2 runs (84 to 87 atoms): 2 to 12 s each on one shared H100.", "rev-vdW-DF2 relaxation of a slab in our DFT code, 8 runs (84 to 87 atoms): 75 to 654 s each on 16 vCPUs (AMD EPYC, Intel Xeon).", "rev-vdW-DF2 single point on a slab in our DFT code, with a search for lower electronic states, 3 runs (84 atoms): 33 to 390 s each on 16 vCPUs (AMD EPYC).", "a search for a fragment's poses with the learned potential PET-MAD (67 atoms): 119 s on 16 vCPUs (AMD EPYC).", "a search for a fragment's poses among spectators with the learned potential PET-MAD (87 atoms): 560 s on 16 vCPUs (AMD EPYC).", "r²SCAN+rVV10 single point on a slab in our DFT code, with a search for lower electronic states (84 atoms): 206 s on 16 vCPUs (AMD EPYC).", "optB88-vdW single point on a slab in our DFT code, with a search for lower electronic states (84 atoms): 70 s on 16 vCPUs (AMD EPYC).", "RPBE single point on a slab in our DFT code, with a search for lower electronic states (84 atoms): 57 s on 16 vCPUs (AMD EPYC)."]}